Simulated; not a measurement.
{"formula": "Sr2Cu2TeSF2", "space_group": "P4mm", "property": "refractive index and optical absorption", "method": {"name": "r²SCAN by independent particles, moved to HSE06's gap, without excitons, local fields, phonons or spin–orbit coupling", "program": "dft", "known_error": "In our tests on 54 crystals with direct gaps over 1.2 eV, it missed the refractive index measured below the gap by 3% on average, while Abbe numbers were about a quarter too high, and absorption near the edge was often only half the measured."}, "notes": ["If p, d or f levels of Te form a band edge, spin–orbit coupling mixes them, which can shrink the spread between polarisations.", "The onsets share the error of HSE06's gap. In our tests on 80 compounds of Cu or Ag, HSE06 missed the measured gap by 0.35 eV on average, and was usually too narrow.", "The remaining notes are on the crystal's structure and ground state.", "r²SCAN puts Cu's and Ag's filled d levels too high, so such a compound's gap is typically 0.6 to 1.1 eV too narrow, and can close.", "With spin–orbit coupling a gap in r²SCAN is usually too narrow, so it needn't be nearer the real one than the gap without."], "caution": "Some of these results are doubtful; see the notes after them.", "values": {"refractive_index_at_long_wavelengths": 2.36, "electronic_permittivity": 5.58, "refractive_index_at_589_nm": 2.53, "refractive_index_at_589_nm_by_polarisation": {"across c": 2.59, "along c": 2.4}, "birefringence_at_long_wavelengths": 0.118, "birefringence_at_589_nm": 0.191, "abbe_number": null, "onset_of_direct_absorption_at_1_per_μm_eV": 2.38, "onset_above_band_gap_eV": 0.11, "onset_of_direct_absorption_at_10_per_μm_eV": 3.64, "direct_absorption_at_589_nm_per_μm": 0, "efficiency_of_an_ideal_solar_cell_0.5_μm_thick_by_direct_absorption_percent": 13.4}, "structure": {"cell": {"a": 4.077, "c": 9.024}, "sites": [["Sr", "1a", 0, 0, 0], ["Sr", "1b", 0.5, 0.5, 0.3121], ["Cu", "2c", 0.5, 0, 0.6976], ["Te", "1a", 0, 0, 0.5072], ["S", "1b", 0.5, 0.5, 0.8406], ["F", "2c", 0.5, 0, 0.1573]], "relaxed_in": "r²SCAN", "starting_structure": "a calculated one from the Open Quantum Materials Database"}, "ground_state": {"method": "r²SCAN", "program": "dft", "energy_above_hull_meV_per_atom": 39, "magnetic_order": "none"}, "notes_on_the_results": {"notes": ["Every transition is moved up by 0.60 eV, which makes the least direct gap 2.27 eV, as in HSE06. That is also its band gap.", "The transition across r²SCAN's least direct gap, at Γ, is allowed: its Kane energy 2|p|²/m is 1.04 eV, as a mean over polarisations (1.6 across c and 0.00 along c). That is summed over the 2 transitions within about 0.03 eV of the lowest.", "Some polarisation reaches 1 per μm at 2.32 eV, and at 3.14 eV all of them do, a spread of 0.82 eV. By axis, it is first reached at 2.32 eV across c and 3.14 eV along c.", "Up to 9 eV, the mean ε₂, smoothed by 0.1 eV, has peaks of 9.0 at 5.3 eV, 6.8 at 5.8 eV and 8.9 at 7.4 eV.", "The mean index rises by 0.1450 from 656 to 486 nm, for an Abbe number of 10.6, which doesn't count, since the crystal absorbs at or near those wavelengths.", "Sunlight (AM1.5G) offers 9.4 mA/cm² above the band gap of 2.27 eV, of which a film 500 nm thick on a mirror, with no reflection at its front, absorbs 7.4. With only the radiative loss of a perfect absorber with that gap, a film's efficiency would be 13.4%.", "Spin–orbit coupling, which is left out, narrows the least direct gap by 0.16 eV, and may move the onsets by as much."]}, "run_times": {"this_property": ["HSE06 single point with band energies (8 atoms, 64 k-points, bands at 1 k-point): 14 s on 16 vCPUs (AMD EPYC).", "r²SCAN single point with independent-particle optics (8 atoms, 100 k-points, 50-point k-mesh for the optics, 87 bands, k·p interpolation between the k-points): 37 s on 4 vCPUs (AMD EPYC).", "r²SCAN single point with independent-particle optics (8 atoms, 100 k-points, 1 k-point for the optics, 24 empty bands): 13 s on 4 vCPUs (AMD EPYC).", "Together these used 7.1 vCPU-minutes."]}}